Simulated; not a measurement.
{"film": "amorphous In–Zn oxide (In:Zn = 1:5)", "defect": "one H in an oxygen vacancy", "method": "Plane-wave PAW DFT in VASP 6.6.1, with the potentials In_d, Ga_d_GW, Zn, O and H, at 450 eV, in a periodic amorphous cell of about 72 metal atoms, made self-consistent at the one k-point (¼, ¼, ¼). Each run begins with a rough one in PBEsol, which in a charged cell gives a BRMIX warning, as it starts from neutral atoms. Every run is a single point at a structure that r²SCAN relaxed in our DFT code, in a cell that a learned potential had quenched. A defect's structure is a minimum from a search about one site. It needn't be the lowest there, nor its charge the stable one. The cell has one defect for about 100 O, and a uniform background cancels any charge. Its O are matched to the perfect film's by the least movement, which also names any vacant site, and a distance from the defect is from the nearest of that site and its H. r²SCAN and LAK are meta-GGAs, and HSE06 is a screened hybrid. A quadrupole coupling, as NMR sees it, is C_Q = eQV_zz/h, where V_zz is the largest principal value in size of the electric field gradient at the nucleus, with the atoms at rest and no spin. η is that tensor's asymmetry, from 0 to 1, and near 1 the sign of C_Q means little. Q is 2.85783 for ²H, −25.58 for ¹⁷O, 772 for ¹¹⁵In, 107 for ⁷¹Ga and 122 for ⁶⁷Zn, in mb (Pyykkö, Mol. Phys. 116, 1328, 2018), the last good to 8%. The cores are frozen, so their polarisation is left out. The atoms described are any H, any hydroxyl's O, the nearest metal to any H on metal and, where electrons are trapped, the nearby metal or pair of metals whose spheres gain most s electrons in r²SCAN. Beside an H, those must also match the metals that hold the electrons in our DFT code. If that leaves no O or no metal, the most changed one is added, which is that within 4 Å whose 1s level the defect moves most, up or down. In, Ga and Zn count as bonded to O within 2.65, 2.35 and 2.5 Å, and to H within 2.45, 2.2 and 2.25, and H to O within 1.3. Sites with no such form, which can be most of them, give no value. Two sites that lead to one form count once, and a quantity is over those that have it in all its methods.", "film's_making": "The film is modelled by 6 cubic, periodic and stoichiometric cells of 150 atoms, with no surface and no hydrogen of their own. A learned potential cooled each from a melt, at 30 K/ps from 1,900 to 700 K, at no pressure. Most compositions were cooled more slowly, but those like this one then tend to crystallise. 2 more of this film's cells were dropped for beginning to crystallise. r²SCAN relaxed the cells to zero pressure, though a cube keeps a shear stress of about 1 GPa, and aged them: it put a vacancy (neutral, and +2) or a proton at each O, or a hydride beside each metal atom, relaxed, undid that and relaxed again, and kept any form that was over 0.04 eV lower with no O–O or metal–metal bond. A wider search can still find lower ones. A sputtered or ALD film isn't made so, and its structure may differ.", "known_errors": "Against PySCF's r²SCAN with all electrons in 11 small molecules, the gradients at In, Ga and Zn were on average 10 to 12% too small with the usual potentials, and 2 to 4% with semicore ones, which free the next s and p shells. With either they were about 4% too small at O, and 3% too large at H. In four cells of amorphous InGaZnO₄, semicore potentials raised In's by 10%, Ga's by 9% and Zn's by 4%. No value here is corrected for that. In five defects' cells with the usual potentials, a cutoff of 600 eV or four k-points moved an element's in r²SCAN by under 1% on average. No larger cell was tried, and no second code has repeated a film.", "lab_check": "Against seven measured couplings of Zn, Ga and O in crystalline oxides and hydroxides, r²SCAN's median miss was 20%, which misses our bar of 15%, LAK's 20% and HSE06's 18%. r²SCAN's were 20 to 26% too small at three Ga, 43% at the one Zn, and up to 17% too large at three O. With semicore potentials, which we tried afterwards, its median miss was 18%. We found none at In or H, or in a film.", "summary_of": "Quadrupole couplings", "density_g/cm³": 5.92, "cells": 6, "the size of ²H's C_Q at an H on metal at charge +1, in MHz": {"values": 19, "how_many_of_those_are_of_a_form_that": {"leaves a lasting rearrangement of the film": 2, "lies over another that a wider search found at its site": 2}, "mean": {"r²SCAN": 0.048, "LAK": 0.05, "HSE06": 0.05}, "standard_deviation": {"r²SCAN": 0.011, "LAK": 0.011, "HSE06": 0.011}, "least": {"r²SCAN": 0.027, "LAK": 0.028, "HSE06": 0.029}, "most": {"r²SCAN": 0.065, "LAK": 0.067, "HSE06": 0.067}, "mean_by_the_atom's_neighbours,_or_for_a_hydroxyl's_H_by_its_O's": {"InZn (7 values)": {"r²SCAN": 0.047, "LAK": 0.048, "HSE06": 0.049}, "Zn2 (7 values)": {"r²SCAN": 0.054, "LAK": 0.056, "HSE06": 0.056}, "Zn3 (3 values)": {"r²SCAN": 0.039, "LAK": 0.04, "HSE06": 0.041}}}, "the size of ²H's C_Q at an H on metal at charge −1 (with two electrons trapped on metals), in MHz": {"values": 19, "how_many_of_those_are_of_a_form_that": {"is shallow in r²SCAN, and may ionise in a larger cell": 16, "is of a sort that in HSE06 is almost never as stable as charge +1, except in Ga-rich films with no In": 19, "lies over another that a wider search found at its site": 7, "leaves a lasting rearrangement of the film": 2}, "mean": {"r²SCAN": 0.055, "LAK": 0.057, "HSE06": 0.057}, "standard_deviation": {"r²SCAN": 0.017, "LAK": 0.018, "HSE06": 0.018}, "least": {"r²SCAN": 0.031, "LAK": 0.032, "HSE06": 0.032}, "most": {"r²SCAN": 0.088, "LAK": 0.09, "HSE06": 0.091}, "mean_by_the_atom's_neighbours,_or_for_a_hydroxyl's_H_by_its_O's": {"Zn2 (7 values)": {"r²SCAN": 0.067, "LAK": 0.069, "HSE06": 0.07}, "Zn3 (7 values)": {"r²SCAN": 0.05, "LAK": 0.051, "HSE06": 0.051}}}, "the size of ¹¹⁵In's C_Q at a metal with a share of the trapped electrons at charge −1 (with two electrons trapped on metals), in MHz": {"values": 10, "how_many_of_those_are_of_a_form_that": {"is shallow in r²SCAN, and may ionise in a larger cell": 9, "is of a sort that in HSE06 is almost never as stable as charge +1, except in Ga-rich films with no In": 10, "leaves a lasting rearrangement of the film": 2, "lies over another that a wider search found at its site": 2}, "mean": {"r²SCAN": 287, "LAK": 297, "HSE06": 308}, "standard_deviation": {"r²SCAN": 102, "LAK": 102, "HSE06": 107}, "least": {"r²SCAN": 123, "LAK": 132, "HSE06": 137}, "most": {"r²SCAN": 454, "LAK": 465, "HSE06": 483}}, "the size of ¹⁷O's C_Q at the most changed O within 4 Å at charge +1, in MHz": {"values": 19, "how_many_of_those_are_of_a_form_that": {"leaves a lasting rearrangement of the film": 2, "lies over another that a wider search found at its site": 2}, "mean": {"r²SCAN": 2.82, "LAK": 2.66, "HSE06": 2.93}, "standard_deviation": {"r²SCAN": 1.37, "LAK": 1.25, "HSE06": 1.46}, "least": {"r²SCAN": 1.2, "LAK": 1.13, "HSE06": 1.26}, "most": {"r²SCAN": 5.55, "LAK": 5.19, "HSE06": 5.82}, "mean_by_the_atom's_neighbours,_or_for_a_hydroxyl's_H_by_its_O's": {"In2Zn2 (4 values)": {"r²SCAN": 2.42, "LAK": 2.31, "HSE06": 2.52}, "InZn3 (5 values)": {"r²SCAN": 2.7, "LAK": 2.55, "HSE06": 2.8}, "Zn4 (5 values)": {"r²SCAN": 2.39, "LAK": 2.3, "HSE06": 2.45}}}, "the size of ¹⁷O's C_Q at the most changed O within 4 Å at charge −1 (with two electrons trapped on metals), in MHz": {"values": 19, "how_many_of_those_are_of_a_form_that": {"is shallow in r²SCAN, and may ionise in a larger cell": 16, "is of a sort that in HSE06 is almost never as stable as charge +1, except in Ga-rich films with no In": 19, "lies over another that a wider search found at its site": 7, "leaves a lasting rearrangement of the film": 2}, "mean": {"r²SCAN": 2.46, "LAK": 2.34, "HSE06": 2.54}, "standard_deviation": {"r²SCAN": 1.13, "LAK": 1.05, "HSE06": 1.17}, "least": {"r²SCAN": 0.78, "LAK": 0.8, "HSE06": 0.85}, "most": {"r²SCAN": 4.82, "LAK": 4.62, "HSE06": 4.86}, "mean_by_the_atom's_neighbours,_or_for_a_hydroxyl's_H_by_its_O's": {"In2Zn2 (4 values)": {"r²SCAN": 2.3, "LAK": 2.14, "HSE06": 2.37}, "InZn3 (7 values)": {"r²SCAN": 1.87, "LAK": 1.8, "HSE06": 1.92}, "Zn4 (6 values)": {"r²SCAN": 2.68, "LAK": 2.59, "HSE06": 2.74}}}, "the size of ⁶⁷Zn's C_Q at a metal with a share of the trapped electrons at charge −1 (with two electrons trapped on metals), in MHz": {"values": 22, "how_many_of_those_are_of_a_form_that": {"is shallow in r²SCAN, and may ionise in a larger cell": 17, "is of a sort that in HSE06 is almost never as stable as charge +1, except in Ga-rich films with no In": 22, "lies over another that a wider search found at its site": 10, "leaves a lasting rearrangement of the film": 1}, "standard_deviation": {"r²SCAN": 10.9, "LAK": 11.0, "HSE06": 11.1}, "least": {"r²SCAN": 10.5, "LAK": 11.0, "HSE06": 11.1}, "most": {"r²SCAN": 44.4, "LAK": 45.5, "HSE06": 45.8}, "mean_by_the_atom's_neighbours,_or_for_a_hydroxyl's_H_by_its_O's": {"2 O (4 values)": {"r²SCAN": 40.2, "LAK": 41.3, "HSE06": 41.6}, "2 O and 1 H (4 values)": {"r²SCAN": 26.7, "LAK": 27.3, "HSE06": 27.8}}}, "the size of ⁶⁷Zn's C_Q at the nearest metal to an H on metal at charge +1, in MHz": {"values": 18, "how_many_of_those_are_of_a_form_that": {"leaves a lasting rearrangement of the film": 2, "lies over another that a wider search found at its site": 2}, "mean": {"r²SCAN": 16.1, "LAK": 16.3, "HSE06": 16.6}, "standard_deviation": {"r²SCAN": 4.9, "LAK": 5.0, "HSE06": 5.2}, "least": {"r²SCAN": 7.5, "LAK": 7.5, "HSE06": 7.6}, "most": {"r²SCAN": 25.9, "LAK": 26.1, "HSE06": 27.1}}, "the size of ⁶⁷Zn's C_Q at the nearest metal to an H on metal at charge −1 (with two electrons trapped on metals), in MHz": {"values": 16, "how_many_of_those_are_of_a_form_that": {"is shallow in r²SCAN, and may ionise in a larger cell": 14, "is of a sort that in HSE06 is almost never as stable as charge +1, except in Ga-rich films with no In": 16, "lies over another that a wider search found at its site": 5, "leaves a lasting rearrangement of the film": 2}, "mean": {"r²SCAN": 17.4, "LAK": 17.7, "HSE06": 18.0}, "standard_deviation": {"r²SCAN": 8.3, "LAK": 8.4, "HSE06": 8.7}, "least": {"r²SCAN": 8.6, "LAK": 9.1, "HSE06": 9.3}, "most": {"r²SCAN": 36.0, "LAK": 36.7, "HSE06": 37.4}}}